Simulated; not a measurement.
{"formula": "InTa(PO4)2(SO4)", "space_group": "Cc", "property": "point defect", "of": {"defect": "Sn on In's site"}, "method": {"name": "HSE06 supercell at one k-point, with the atoms held where r²SCAN left them after a search in PBEsol, and corrected for its size", "program": "VASP 6.6.1, with our DFT code for the band gap and the permittivities, and pydefect 0.10.1 for the correction"}, "notes": ["Charges from +1 to −1 were calculated, in a supercell of 102 atoms whose images lie 9.4 Å apart. There, at one mean-value k-point, away from Γ, VASP relaxed eleven defect structures with PBEsol, and then, with r²SCAN, the best at each charge that the defect held. A relaxation stops, often at its first step in the second functional, once it is predicted to gain under 4 meV more in the first or 8 meV in the second, and that gain is counted. One that runs out of steps may have up to 50 meV left. The size correction (after Kumagai and Oba) uses a static permittivity of 7.8 to 9.2 by axis.", "Only the nearest neighbours are listed, so longer bonds may be left out.", "The remaining notes are on the crystal's structure and ground state.", "In a wide-gap oxide of Ti, V, Nb, Ta, Mo or W, the gap in r²SCAN is typically 0 to 15% below the measured edge of absorption, by our tests."], "caution": "Some of these results are doubtful; see the notes after them.", "structure": {"cell": {"a": 14.635, "b": 8.496, "c": 9.374, "beta": 121.42}, "sites": [["In", "4a", 0.0069, 0.2463, 0.0179], ["Ta", "4a", 0.2061, 0.2586, 0.6148], ["P", "4a", 0.1078, 0.4658, 0.8152], ["P", "4a", 0.4628, 0.3917, 0.8137], ["S", "4a", 0.2503, 0.0971, 0.3188], ["O", "4a", 0.0242, 0.4351, 0.1765], ["O", "4a", 0.0646, 0.3398, 0.8747], ["O", "4a", 0.0559, 0.1979, 0.4676], ["O", "4a", 0.1796, 0.2073, 0.1891], ["O", "4a", 0.1889, 0.4276, 0.4662], ["O", "4a", 0.1786, 0.3861, 0.7544], ["O", "4a", 0.2391, 0.1082, 0.4679], ["O", "4a", 0.2198, 0.0679, 0.7569], ["O", "4a", 0.3599, 0.122, 0.363], ["O", "4a", 0.3593, 0.2899, 0.7534], ["O", "4a", 0.4443, 0.4489, 0.3622], ["O", "4a", 0.4864, 0.4011, 0.6762]], "relaxed_in": "r²SCAN", "starting_structure": "a calculated one from the Materials Project"}, "values": {"host_band_gap_eV": 5.04, "stable_charges": [1, 0, -1], "transition_levels": [{"charges": "+1/0", "above_valence_band_eV": 4.19, "below_conduction_band_eV": 0.85}, {"charges": "0/-1", "above_valence_band_eV": 4.32, "below_conduction_band_eV": 0.73}]}, "ground_state": {"method": "r²SCAN", "program": "our DFT code", "energy_above_hull_meV_per_atom": 40, "magnetic_order": "none"}, "notes_on_the_results": {"notes": ["VASP then ran HSE06 on three of the defect's structures and on the perfect cell, with the atoms held. Those are the states that were stable in r²SCAN or might become so, and the hybrid hasn't tested any other charge. The valence-band top is the perfect cell's highest level, moved by r²SCAN's step from its k-point to the true top, and the gap of 5.0 eV is HSE06's by our DFT code. These values leave out spin–orbit coupling, which narrows the ground state's gap by 0.06 eV.", "As the Fermi level rises through the gap, the defect's charge goes from +1 to 0, then −1. (+1/0) lies 4.19 eV above the valence-band top and 0.85 eV below the conduction-band bottom. (0/−1) lies 4.32 eV above the valence-band top and 0.73 eV below the conduction-band bottom.", "Counting from the valence-band top, the study from r²SCAN's energies, in the same gap, has (+1/0) at 3.59 eV; (0/−1) unsettled at 4.92 eV. That study's energy at a charge of 0 isn't plain r²SCAN's, whose self-interaction tends to spread a carrier. The trapped electron's energy is taken from its orbital, as calculated in the same structure without that carrier.", "At a charge of +1, it has 6 O at 2.00 to 2.09 Å, where In had 6 O at 2.08 to 2.20 Å. At a charge of 0, with one unpaired electron and 88% of the atoms' spin on one Ta, it has 6 O at 1.98 to 2.09 Å, where In had 6 O at 2.08 to 2.20 Å. At a charge of −1, it has 6 O at 2.27 to 2.50 Å, where In had 6 O at 2.08 to 2.20 Å.", "With self-interaction taken out, the study in r²SCAN traps an electron 1.46 eV from the conduction-band bottom, at a charge of 0. Methods can differ by half an eV or more on such a carrier, even on one structure.", "The charge 0 is stable by only 0.06 eV, which is within this method's error, so it may not be stable at all. In the study in r²SCAN, the last electron at a charge of −1 is bound hardly more deeply, if at all, than one that traps itself in the perfect crystal, which gains 0.93 eV with its self-interaction avoided. So it may belong or pass to the host, and that charge may not be stable. In such a compound of Ta, HSE06's gap may be too wide as well as too narrow, and the levels' depths err with it.", "The remaining notes are on the crystal's structure and ground state.", "The crystal's relaxation moved far from the starting structure."], "on_the_method": {"known_error": "Twenty donors' levels were 0.13 eV from measured ones on average, but the eight deeper than 0.1 eV were 0.3 off and the worst 1.2."}}, "run_times": {"this_property": ["Our DFT code, r²SCAN single point (34 atoms, 24 k-points): 43 s on 4 vCPUs (Intel Xeon).", "Our DFT code, HSE06 single point with band energies (34 atoms, 16 k-points, bands at 1 k-point): 4.8 min on 16 vCPUs (Intel Xeon).", "Our DFT code, r²SCAN single point with band energies (34 atoms, 36 k-points, bands at 4 k-points): 12 s on 16 vCPUs (Intel Xeon).", "Our DFT code, r²SCAN DFPT Γ-point phonons, permittivity and Born charges with their ground state (34 atoms, 24 k-points, further k-points of its own for the field's response): 6.3 min on 16 vCPUs (Intel Xeon).", "pydefect, finite-size charge corrections, 20 runs: 2 to 8 s each on 4 vCPUs, summing to 61 s.", "Its runs, timed or not, include those on the perfect crystal, and the semilocal search for the defect's structures."]}}